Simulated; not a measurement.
{"formula": "Rb2Zn3(SeO3)4", "space_group": "P2_1/c", "property": "a calculation that gave no result", "of": "relaxed structure and ground state", "method": {"name": "HSE06", "program": "VASP 6.6.1", "in_general": "The crystal is relaxed with density functional theory in VASP, a plane-wave PAW code, using HSE06, a hybrid functional with a quarter of exact exchange at short range, with spin. DFT starts from a learned potential's guess (PET-MAD or PET-OMat) where that lies near the starting structure, and from the starting structure too where the guess goes far. A few collinear magnetic orders are tried wherever a moment survives, and the relaxation keeps the starting symmetry unless such an order lowers it. All this is at 0 K, for perfectly ordered crystals, without zero-point energy, spin–orbit coupling, a Hubbard U or long-range dispersion forces. VASP gives the energies, forces and stresses, and our own optimiser moves the atoms and the cell, with the stress corrected for the finite cutoff."}, "notes": ["Its times may leave out other runs that it had begun."], "structure": {"relaxed_in": null, "starting_structure": "a measured one from the Crystallography Open Database", "before_relaxation": {"space_group": "P2_1/c", "cell": {"a": 14.063, "b": 7.103, "c": 14.608, "beta": 94.31}, "sites": [["Rb", "4e", 0.0001, 0.1315, 0.339], ["Rb", "4e", 0.4964, 0.6597, 0.1673], ["Zn", "4e", 0.1052, 0.1591, 0.0758], ["Zn", "4e", 0.2582, 0.101, 0.7702], ["Zn", "4e", 0.3867, 0.1257, 0.0782], ["Se", "4e", 0.1187, 0.6181, 0.4045], ["Se", "4e", 0.2446, 0.5437, 0.7274], ["Se", "4e", 0.2556, 0.0068, 0.552], ["Se", "4e", 0.383, 0.6713, 0.4061], ["O", "4e", 0.016, 0.7262, 0.3717], ["O", "4e", 0.0794, 0.0836, 0.9475], ["O", "4e", 0.145, 0.0764, 0.5702], ["O", "4e", 0.1504, 0.5539, 0.3008], ["O", "4e", 0.1774, 0.5582, 0.6274], ["O", "4e", 0.2006, 0.15, 0.2735], ["O", "4e", 0.3058, 0.1983, 0.5095], ["O", "4e", 0.308, 0.5044, 0.1594], ["O", "4e", 0.3518, 0.0324, 0.1998], ["O", "4e", 0.3717, 0.0399, 0.8534], ["O", "4e", 0.4045, 0.6162, 0.5178], ["O", "4e", 0.4908, 0.7456, 0.3788]]}}, "notes_on_the_results": {"notes": ["The cell is over our size limit for HSE06 in VASP, which counts its volume, electrons and k-points."]}, "run_times": {"this_calculation": ["The learned potential PET-MAD, first guess at the structure, which DFT may not use (84 atoms): 20 s on 4 vCPUs (Intel Xeon).", "VASP, r²SCAN single point, 4 runs (84 atoms): from 30 min (4 k-points, spin-polarised, light settings) to 79 min (18 k-points) on 16 vCPUs, summing to 3.4 h.", "The learned potential PET-OMat, finite-difference Hessian to precondition DFT's relaxation, 3 runs (84 atoms): 26 to 43 s each on 4 vCPUs, summing to 95 s.", "VASP, r²SCAN relaxation, 3 runs (84 atoms, 4 k-points): from 91 min (4 steps) to 2.4 h (7 steps) on 32 vCPUs, summing to 5.8 h.", "Together these used 240 vCPU-hours."]}}